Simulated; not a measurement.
{"formula": "Cu2GeSeS2", "space_group": "Imm2", "property": "surface energy and work function", "of": {"face": "(1 0 1)", "terminations": ["2 Cu, with Ge at 0.18 Å beneath it as cut", "SeS2, with Ge at 0.67 Å beneath it as cut"]}, "method": {"name": "r²SCAN on a slab", "program": "dft", "known_error": "In our r²SCAN tests, work functions were 0.2 eV too low on average and up to 0.7 (37 faces of 16 crystals), and five elements' mean surface energies within 21% of measurement; compounds' are untested."}, "notes": ["The surface stress is rough: in our test on one face of a metal, it went from 0.8 to 1.9 N/m with the mesh and the thickness.", "The cut breaks 5.4 Cu–S (2.27 Å) and 2.7 Ge–Se (2.46 Å) bonds per nm², for the two new faces together.", "The slab's two sides differ, so its energy and stress are their means, and any pair of numbers is in the order of the terminations.", "The slab is bare and stoichiometric. A learned potential (PET-OMat) chose its cut and starting positions, from which r²SCAN relaxed it, with its middle held. A reconstruction may have been missed, and no other thickness was tried.", "The remaining notes are on the crystal's structure and ground state.", "r²SCAN puts Cu's and Ag's filled d levels too high, so such a compound's gap is typically 0.6 to 1.1 eV too narrow, and can close."], "caution": "Some of these results are doubtful; see the notes after them.", "structure": {"cell": {"a": 3.83, "b": 11.264, "c": 5.378}, "sites": [["Cu", "4d", 0, 0.323, 0], ["Ge", "2a", 0, 0, 0.057], ["Se", "2b", 0, 0.5, 0.2689], ["S", "4d", 0, 0.1684, 0.2734]], "relaxed_in": "r²SCAN", "starting_structure": "a calculated one, made by putting other elements into a structure from the Materials Project or the Crystallography Open Database and relaxing it with the learned potential PET-OMat", "slab": {"atoms": 30, "thickness_A": 15.6, "surface_cell": {"a": 6.53, "b": 6.53, "gamma": 119.2}}}, "values": {"mean_surface_energy_J_per_m2": 0.4, "work_function_eV": [4.71, 6.12], "mean_tensile_surface_stress_averaged_over_directions_N_per_m": 0.5, "outer_atoms_move_out_from_slab_middle_A": [{"Cu": -0.71}, {"Se": 0.09, "S": -0.08}]}, "ground_state": {"method": "r²SCAN", "program": "dft", "energy_above_hull_meV_per_atom": 2, "magnetic_order": "none"}, "notes_on_the_results": {"notes": ["The atoms of so soft a crystal can stay where the learned potential left them, with forces under the limit, so the outer atoms' moves are unsure."]}, "run_times": {"this_property": ["The learned potential PET-OMat, first guess at the structure, which DFT may not use (6 atoms): 9 s on 4 vCPUs (AMD EPYC).", "The learned potential PET-OMat, screening and relaxations of candidate slabs, 3 runs (at most 112 atoms): from 29 s (1 face) to 3.1 min (14 faces) on 16 vCPUs (AMD EPYC), summing to 4.6 min.", "r²SCAN relaxation in a fixed cell, 2 runs (cell with vacuum): 88 s (18 atoms, 70 k-points, 5 steps) and 3.8 min (30 atoms, 36 k-points, 6 steps) on 4 vCPUs.", "r²SCAN relaxation in a fixed cell (36 atoms, 30 k-points, cell with vacuum, 6 steps): 77 s on 16 vCPUs (AMD EPYC).", "r²SCAN single point, 3 runs: from 70 s (6 atoms, 1,701 k-points) to 2.9 min (6 atoms, 1,980 k-points) on 4 vCPUs (Intel Xeon), summing to 5.6 min.", "r²SCAN single point (36 atoms, 72 k-points, cell with vacuum): 1.8 min on 16 vCPUs (AMD EPYC).", "r²SCAN single point, 2 runs: 5 s (30 atoms, 81 k-points, cell with vacuum) and 6 s (12 atoms, 1,008 k-points) on one H100 GPU.", "r²SCAN single point with band energies (36 atoms, 72 k-points, bands at 20 k-points, cell with vacuum): 2.2 min on 16 vCPUs (AMD EPYC).", "Together these used 3.4 vCPU-hours and 11 s of an H100.", "These runs were for 3 cuts of its faces together."]}}